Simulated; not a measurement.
{"formula": "Sr5PtIn2", "space_group": "Pbam", "property": "relaxed structure and formation energy", "method": {"name": "r²SCAN", "program": "our DFT code", "known_error": "On alloys and other crystals with few anions or none in our tests, it missed measured formation enthalpies by 0.05 eV per atom and volumes by 1.5% on average. Its competing phases and elements may have used any of our builds. Put on one zero, their energies agreed within 0.13 meV per atom in nine of ten, but about one magnetic run in fifty ended in another state."}, "notes": ["A learned potential took the relaxation's first steps, and DFT finished it. No distortion of lower symmetry was looked for, except any that an order of spins or orbitals brings, so the crystal may be unstable against one.", "The values with spin–orbit coupling rest on a further run, with no atom moved and the spins started along c. All the others leave it out. In our tests on six compounds, our DFT code and VASP differed by 0.01 eV per atom on average in the coupling's effect on the formation energy.", "The hull is built from a list of measured and predicted phases of these elements, in the same method. Most of those were relaxed by a learned potential and then loosely by DFT, which in a few left the potential's cell as it was.", "In our tests the cohesive energies of 22 transition metals missed by 0.4 eV per atom on average, and a compound carries its elements' errors in proportion.", "The states at the Fermi level are averaged over about 0.1 eV.", "A label such as Sr1 counts that element's sites, in the structure's order.", "The formation energy is relative to fcc Sr (ferromagnetic in r²SCAN, unlike the real metal; the moments lower that metal by about 8 meV per Sr atom), fcc Pt and tetragonal In.", "Our list of phases has no other structure of this formula, so none was compared."], "caution": "Some of these results are doubtful; see the notes after them.", "values": {"formation_energy_eV_per_atom": -0.53, "energy_above_hull_meV_per_atom": 56, "cohesive_energy_eV_per_atom": 2.96, "band_gap_eV": 0.0, "states_at_fermi_level_per_eV_per_atom": 0.51, "unenhanced_sommerfeld_coefficient_mJ_per_K2_per_mol_of_atoms": 1.2, "density_g_per_cm3": 4.75, "volume_Å3_per_atom": 37.74, "magnetic_order": "ferromagnetic", "kind_of_order_is_decided_in_this_method": false, "net_moment_μB_per_formula_unit": 0.63, "formation_energy_with_spin_orbit_eV_per_atom": -0.513, "band_gap_with_spin_orbit_eV": 0.0, "states_at_fermi_level_with_spin_orbit_per_eV_per_atom": 0.57, "dimensions_of_bonding": 3, "is_polar": false, "nearest_neighbours_Å": {"Sr–Pt": 3.02, "Sr–In": 3.39}, "neighbours": {"Sr1": "4 In at 3.39 Å and 6 Sr (4 at 4.02 and 2 at 4.19 Å)", "Sr2": "1 Pt at 3.04 Å, 4 In (2 at 3.54 and 2 at 3.59 Å) and 5 Sr (2 at 4.15, 1 at 4.19 and 2 at 4.26 Å)", "Sr3": "2 Pt at 3.02 Å (96° apart), 2 In at 3.59 and 3.81 Å and 7 Sr at 4.02 to 4.26 Å", "Pt": "6 Sr (4 at 3.02 and 2 at 3.04 Å) [octahedron, angles 84 to 96°]", "In": "8 Sr at 3.39 to 3.81 Å"}, "lowest_mixture_of_other_formulas": [{"formula": "Sr5Pt2In", "space_group": "I4/mcm", "share_of_atoms": 0.5, "formation_energy_eV_per_atom": -0.709, "structure_is_by_analogy": true}, {"formula": "Sr3In2", "space_group": "C2/c", "share_of_atoms": 0.394, "formation_energy_eV_per_atom": -0.484, "structure_is_by_analogy": true}, {"formula": "Sr28In11", "space_group": "Imm2", "share_of_atoms": 0.106, "formation_energy_eV_per_atom": -0.388, "structure_is_from": "the Materials Project"}], "energy_above_that_mixture_meV_per_atom": 56}, "structure": {"cell": {"a": 9.545, "b": 14.114, "c": 4.482}, "sites": [["Sr", "2a", 0, 0, 0], ["Sr", "4g", 0.1593, 0.3132, 0], ["Sr", "4h", 0.173, 0.583, 0.5], ["Pt", "2c", 0, 0.5, 0], ["In", "4h", 0.0468, 0.8223, 0.5]], "relaxed_in": "r²SCAN", "before_relaxation": {"source": "a calculated one from the Alexandria database", "space_group": "Pbam", "cell": {"a": 9.535, "b": 14.068, "c": 4.54}, "sites": [["Sr", "2a", 0, 0, 0], ["Sr", "4g", 0.1549, 0.3115, 0], ["Sr", "4h", 0.1751, 0.5804, 0.5], ["Pt", "2c", 0, 0.5, 0], ["In", "4h", 0.0539, 0.8233, 0.5]]}}, "notes_on_the_results": {"notes": ["The magnetic order is undecided, since the lowest states are too close to rank with confidence. DFT often gives a metal weak moments that the real one lacks, so this one's may not be real."]}, "run_times": {"relaxation_and_ground_state": ["The learned potential PET-MAD, first guess at the structure, which DFT may not use (16 atoms): 16 s on 4 vCPUs (Intel Xeon).", "Our DFT code, r²SCAN single point, 2 runs (16 atoms): 15 s (60 k-points, light settings) and 41 s (16 k-points, spin-polarised) on 4 vCPUs (AMD EPYC).", "Our DFT code, r²SCAN single point, 17 runs (spin-polarised, light settings): from 11 s (16 atoms, 60 k-points) to 2.6 min (32 atoms, 32 k-points) on 16 vCPUs, summing to 16 min.", "Our DFT code, r²SCAN relaxation, 6 runs: from 15 s (16 atoms, 60 k-points, 6 steps) to 11 min (32 atoms, 72 k-points, spin-polarised, 5 steps) on 16 vCPUs, summing to 16 min.", "Our DFT code, r²SCAN single point with band energies (16 atoms, 144 k-points, bands at 84 k-points, spin-polarised): 86 s on 16 vCPUs (AMD EPYC).", "Our DFT code, r²SCAN single point with density of states (16 atoms, 32 k-points, 256-point k-mesh for the density of states, spin-polarised): 40 s on 16 vCPUs (Intel Xeon).", "Our DFT code, r²SCAN+SOC single point with density of states (16 atoms, 32 k-points, 256-point k-mesh for the density of states): 2.3 min on 16 vCPUs (AMD EPYC).", "Together these used 9.8 vCPU-hours."]}}